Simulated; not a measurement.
{"formula": "YPd6Al", "space_group": "P4/mmm", "property": "electric field gradients and quadrupole couplings", "method": {"name": "r²SCAN", "program": "our DFT code", "known_error": "In our tests on 74 crystals, 83 quadrupole couplings of various elements lay typically 10% from the measured ones, and within 25% four times in five, though small ones can be far off."}, "notes": ["The gradients are for atoms at rest. Vzz is the tensor's principal value of largest size. A coupling is the size of eQVzz/h, for the isotope's tabulated quadrupole moment Q (Stone, IAEA, INDC(NDS)-0833, 2021). A site's number counts its element's sites in the structure's order."], "caution": "Some of these results are doubtful; see the notes after them.", "values": {"sites": {"Y": {"Vzz_1e21_V_per_m2": -0.41, "asymmetry": 0.0}, "Pd1": {"Vzz_1e21_V_per_m2": -13.3, "asymmetry": 0.0, "isotope": "105Pd", "quadrupole_coupling_size_MHz": 213, "highest_NQR_line_MHz": 63.8}, "Pd2": {"Vzz_1e21_V_per_m2": -2.15, "asymmetry": 0.0, "isotope": "105Pd", "quadrupole_coupling_size_MHz": 34.3, "highest_NQR_line_MHz": 10.3}, "Pd3": {"Vzz_1e21_V_per_m2": -7.12, "asymmetry": 0.26, "isotope": "105Pd", "quadrupole_coupling_size_MHz": 114, "highest_NQR_line_MHz": 33.6}, "Al": {"Vzz_1e21_V_per_m2": -0.57, "asymmetry": 0.0, "Vzz_axis": "along c", "isotope": "27Al", "quadrupole_coupling_size_MHz": 2.02, "highest_NQR_line_MHz": 0.605}}}, "structure": {"cell": {"a": 4.038, "c": 7.783}, "sites": [["Y", "1a", 0, 0, 0], ["Pd", "1c", 0.5, 0.5, 0], ["Pd", "1d", 0.5, 0.5, 0.5], ["Pd", "4i", 0, 0.5, 0.2701], ["Al", "1b", 0, 0, 0.5]], "relaxed_in": "r²SCAN", "starting_structure": "a calculated one from the Alexandria database"}, "ground_state": {"method": "r²SCAN", "program": "our DFT code", "energy_above_hull_meV_per_atom": 31, "magnetic_order": "none"}, "notes_on_the_results": {"notes": ["By Löwdin's projections, Al's p orbital along the axis of Vzz holds 0.70 electrons, and the two across it 0.64 each on average. These counts move charge from anions to cations, so they compare only between sites with like neighbours, and to about 0.03 electron. In our tests an imbalance of under 0.2 electron followed the gradient poorly.", "The gradient at Pd1, Pd2 and Pd3 is what is left of large parts that cancel. In our repeats of gradients over 0.3 × 10²¹ V/m² that passed our other checks, our DFT code's and VASP's sizes differed by over a quarter at 3 of 36 sites of Pd and 12 of 55 of Pt.", "At Y, Pd1, Pd2 and Pd3, a coarser mesh of k-points may change the gradient by up to a quarter, or by 0.04 × 10²¹ V/m² where it is small."]}, "run_times": {"this_property": ["Our DFT code, r²SCAN single point with electric field gradients (8 atoms, 3,150 k-points): 16 s on 16 vCPUs (AMD EPYC).", "Our DFT code, r²SCAN single point with electric field gradients (8 atoms, 1,440 k-points): 26 s on 4 vCPUs (AMD EPYC).", "Our DFT code, r²SCAN single point (8 atoms, 720 k-points): 23 s on 4 vCPUs (AMD EPYC).", "Together these used 7.5 vCPU-minutes."]}}